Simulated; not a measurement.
{"formula": "AgGaI3Br", "space_group": "P1", "property": "electric field gradients and quadrupole couplings", "method": {"name": "r²SCAN+rVV10", "program": "dft", "known_error": "In our tests on 74 crystals, 83 quadrupole couplings of various elements lay typically 10% from the measured ones, and within 25% four times in five, though small ones can be far off."}, "notes": ["The gradients are for atoms at rest. Vzz is the tensor's principal value of largest size. A coupling is the size of eQVzz/h, for the isotope's tabulated quadrupole moment Q (Stone, IAEA, INDC(NDS)-0833, 2021). A site's number counts its element's sites in the structure's order.", "Spin–orbit coupling is left out, which can move the gradients at and beside I. In our tests it moved some heavy elements' by next to nothing, and Bi's in Bi₂Se₃ by over half.", "The remaining notes are on the crystal's structure and ground state.", "r²SCAN+rVV10 puts Cu's and Ag's filled d levels too high, so such a compound's gap is typically 1 to 2 eV too narrow, and can close.", "With spin–orbit coupling a gap in r²SCAN+rVV10 is usually too narrow, so it needn't be nearer the real one than the gap without."], "caution": "Some of these results are doubtful; see the notes after them.", "structure": {"cell": {"a": 6.193, "b": 6.215, "c": 7.184, "alpha": 64.14, "beta": 64.51, "gamma": 88.51}, "sites": [["Ag", "1a", 0, 0, 0], ["Ga", "1a", 0.7571, 0.2561, 0.5003], ["I", "1a", 0.1452, 0.1595, 0.2463], ["I", "1a", 0.4216, 0.8725, 0.7406], ["I", "1a", 0.6103, 0.6028, 0.2541], ["Br", "1a", 0.8457, 0.3733, 0.7358]], "relaxed_in": "r²SCAN+rVV10", "starting_structure": "a calculated one from the Open Quantum Materials Database"}, "values": {"sites": {"Ag": {"Vzz_1e21_V_per_m2": 1.8, "asymmetry": 0.94}, "Ga": {"Vzz_1e21_V_per_m2": 0.69, "asymmetry": 0.08, "isotope": "69Ga", "quadrupole_coupling_size_MHz": 2.87, "highest_NQR_line_MHz": 1.44}, "I1": {"Vzz_1e21_V_per_m2": 52.2, "asymmetry": 0.62, "isotope": "127I", "quadrupole_coupling_size_MHz": 868, "highest_NQR_line_MHz": 245}, "I2": {"Vzz_1e21_V_per_m2": 53.5, "asymmetry": 0.59, "isotope": "127I", "quadrupole_coupling_size_MHz": 889, "highest_NQR_line_MHz": 252}, "I3": {"Vzz_1e21_V_per_m2": 52.8, "asymmetry": 0.66, "isotope": "127I", "quadrupole_coupling_size_MHz": 878, "highest_NQR_line_MHz": 246}, "Br": {"Vzz_1e21_V_per_m2": 34.9, "asymmetry": 0.5, "Vzz_axis": "towards a neighbouring Ga", "isotope": "79Br", "quadrupole_coupling_size_MHz": 260, "highest_NQR_line_MHz": 136}}}, "ground_state": {"method": "r²SCAN+rVV10", "program": "dft", "energy_above_hull_meV_per_atom": 2, "magnetic_order": "none"}, "notes_on_the_results": {"notes": ["By Löwdin's projections, Br's p orbital along the axis of Vzz holds 1.57 electrons, and the two across it 1.89 each on average. These counts move charge from anions to cations, so they compare only between sites with like neighbours, and to about 0.03 electron. In our tests such counts followed large changes of a gradient, but not always those of about 10%.", "Where the asymmetry is near 1, Vzz's sign and axis say little."]}, "run_times": {"this_property": ["r²SCAN+rVV10 single point with electric field gradients (6 atoms, 180 k-points): 22 s on 16 vCPUs (Intel Xeon).", "r²SCAN+rVV10 single point (6 atoms, 180 k-points): 23 s on 16 vCPUs (Intel Xeon).", "Together these used 12 vCPU-minutes."]}}